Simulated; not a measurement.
{"formula": "Ba3CaRuO6", "space_group": "R-3c", "property": "band gap and magnetic moments under pressure", "method": {"name": "r²SCAN, from cells of slightly less and more volume with the shape and atoms relaxed, at 0 K", "program": "dft", "known_error": "In our tests of r²SCAN on nine mostly stiff crystals without moments, the gap's dE/d ln V was on average 1.0 eV from the measured one and its dE/dP 7 meV per GPa, though a soft crystal's error per GPa can be many times that, and those tests say nothing of a magnet's slopes."}, "notes": ["The remaining notes are on the crystal's structure and ground state.", "r²SCAN can choose the wrong magnetic order, or give one to a crystal that really has none."], "caution": "Some of these results are doubtful; see the notes after them.", "values": {"gap_slope_with_pressure_meV_per_GPa": -7.5, "gap_slope_with_log_volume_eV": 0.78, "least_direct_gap_slope_with_log_volume_eV": 0.78, "log_moment_slope_with_log_volume": 0.08, "hydrostatic_bulk_modulus_GPa": 103}, "structure": {"cell": {"a": 10.308, "c": 11.613}, "sites": [["Ba", "18e", 0.361, 0, 0.25], ["Ca", "6a", 0, 0, 0.25], ["Ru", "6b", 0, 0, 0], ["O", "36f", 0.0198, 0.1686, 0.3956]], "relaxed_in": "r²SCAN", "starting_structure": "a guess, made by putting other elements into another crystal's structure, and relaxing or resizing it with learned potentials"}, "ground_state": {"method": "r²SCAN", "program": "dft", "energy_above_hull_meV_per_atom": 0, "band_gap_eV": 0.42, "magnetic_order": "antiferromagnetic"}, "notes_on_the_results": {"notes": ["With 2% less and more volume (steps of 0.02 in ln V), and the shape and atoms relaxed, in the same magnetic order, the pressure changes by +2.16 and −1.98 GPa, which is a bulk modulus of 103 GPa. Each 1% of volume changes a by 0.35% and c by 0.30%.", "The r²SCAN gap changes by −16 meV when squeezed and by +15 meV when stretched, so dE/d ln V is 0.78 eV and dE/dP is −7.5 meV per GPa.", "The gap stays direct, so the least direct gap has nearly the same slope.", "The integral of the spin density's size, which is 0.19 μB per atom, changes by −0.16% when squeezed and by +0.16% when stretched, so d ln m/d ln V is 0.08.", "Its elastic constants didn't settle whether the structure is mechanically stable, and these results are for it with its symmetry kept.", "A slope of under 1 eV in the volume is within the method's error, so even its sign is unsure.", "The remaining notes are on the crystal's structure and ground state.", "Without a U, the gap in r²SCAN of a compound with moments on an open d shell can be several times too narrow.", "The ground state leaves out spin–orbit coupling, which is strong on Ru, and can change or remove the moments, and with them the order and any gap."]}, "run_times": {"this_property": ["r²SCAN relaxation in a fixed cell, 5 runs (22 atoms, 112 k-points, spin-polarised): from 18 s (1 step) to 34 s (4 steps) on 16 vCPUs (AMD EPYC), summing to 2.0 min.", "r²SCAN single point with band energies, 3 runs (22 atoms, 112 k-points, bands at 28 k-points, spin-polarised): 21 to 22 s each on 16 vCPUs (AMD EPYC), summing to 65 s.", "Together these used 50 vCPU-minutes."]}}